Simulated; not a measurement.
{"formula": "Sc2AuGa", "space_group": "P4/mmm", "property": "Mössbauer parameters", "of": {"nucleus": "197Au"}, "method": {"name": "r²SCAN", "program": "dft", "known_error": "Those of linear gold(I) were 11 to 38% too small, and those of square-planar gold(III) up to 1.9 mm/s off, most of all where the measured one is near zero."}, "notes": ["Spin–orbit coupling is left out, which can move the gradients at and beside Au. In our tests it moved some heavy elements' by next to nothing, and Bi's in Bi₂Se₃ by over half.", "The line was fitted to shifts from −1.47 to +2.45 mm/s, so one outside that range may be further off."], "structure": {"cell": {"a": 4.755, "c": 3.393}, "sites": [["Sc", "2e", 0, 0.5, 0.5], ["Au", "1a", 0, 0, 0], ["Ga", "1c", 0.5, 0.5, 0]], "relaxed_in": "r²SCAN", "starting_structure": "a calculated one from the Alexandria database"}, "values": {"sites": {"Au": {"isomer_shift_mm_per_s": null, "quadrupole_splitting_mm_per_s": 0.18, "Vzz_1e21_V_per_m2": 1.66, "asymmetry": 0, "Vzz_axis": "along c"}}}, "ground_state": {"method": "r²SCAN", "program": "dft", "energy_above_hull_meV_per_atom": 28, "magnetic_order": "none"}, "notes_on_the_results": {"notes": ["The parameters are for atoms at rest. Velocities are for the γ ray of 77.3 keV. The splitting has the sign of eQVzz, for the ground level's tabulated quadrupole moment Q of +547 mb (Stone, IAEA, INDC(NDS)-0833, 2021).", "At Au the isomer shift comes out as +5.12 mm/s.", "By Löwdin's projections in the DFT code, Au's d orbitals hold 9.58 electrons, and dxy + dx²−y² − (dxz + dyz)/2 − dz² is 0.00, with z along the axis of Vzz. These counts move charge from anions to cations, so they compare only between sites with like neighbours, and to about 0.03 electron. A positive imbalance makes Vzz more positive, but uneven p orbitals, which aren't counted, often outweigh it.", "The isomer shift is against a source in Pt, from the density at the nucleus by a straight line that is fitted to the measured shifts of 12 sites. It misses those by nearly a fifth of their range, so the shift isn't given as a value."]}, "run_times": {"this_property": ["r²SCAN single point with electric field gradients (4 atoms, 12,716 k-points): 77 s on 4 vCPUs (Intel Xeon).", "r²SCAN single point with electric field gradients on a coarser k-mesh as a check (4 atoms, 4,896 k-points): 28 s on 4 vCPUs (Intel Xeon).", "r²SCAN single point (4 atoms, 2,600 k-points): 18 s on 4 vCPUs (AMD EPYC).", "Together these used 8.2 vCPU-minutes."]}}